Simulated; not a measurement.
{"formula": "AgCuS", "space_group": "Pnma", "property": "Seebeck coefficient against doping and temperature", "of": {"carriers": "electrons"}, "method": {"name": "Boltzmann equation at a constant relaxation time, on r²SCAN's bands with spin–orbit coupling", "program": "The DFT code and BoltzTraP2 26.3.1", "known_error": "In our tests on 18 doped crystals with gaps under 1 eV in r²SCAN, it missed 76 measured coefficients by 24 μV/K in the median, and nine in ten by under 100. Our checks add no k-points between the lines that a note describes, so a value can occasionally be off by several times what they show, above all where many bands cross near an edge, as in a supercell."}, "notes": ["Each mass is that of one parabolic band with as many electrons and the same conductivity or Seebeck coefficient. Those are of the electrons alone, and count the undoped crystal's own among them.", "The values without an axis are for grains of all orientations side by side.", "While one sign of carrier conducts, the coefficient depends on how the relaxation time changes with energy, and not on its length. The second set of values has scattering in proportion to the density of states, which in doped crystals missed measurements by more, nearly always falling short, and sometimes had the wrong sign.", "Doping only moves the Fermi level in the static crystal's bands, which is crude at 10²¹ per cm³. Phonon drag and polarons are left out, and whether the crystal can be so doped or so heated isn't calculated.", "The remaining notes are on the crystal's structure and ground state.", "A measured crystal that otherwise matches it is reported with a distortion to a lower symmetry, which the calculated one lacks.", "r²SCAN puts Cu's and Ag's filled d levels too high, so such a compound's gap is typically 0.6 to 1.1 eV too narrow, and can close."], "caution": "Some of these results are doubtful; see the notes after them.", "structure": {"cell": {"a": 8.156, "b": 3.98, "c": 6.577}, "sites": [["Ag", "4c", 0.0127, 0.25, 0.1787], ["Cu", "4c", 0.24, 0.25, 0.8015], ["S", "4c", 0.2268, 0.25, 0.4519]], "relaxed_in": "r²SCAN", "starting_structure": "a measured one from the Crystallography Open Database"}, "values": {"net_doping_per_cm3": [1e+18, 1e+19, 1e+20, 1e+21], "seebeck_coefficient_microvolt_per_K": {"300 K": [-560, -364, -188, -79], "600 K": [-614, -490, -298, -126], "900 K": [-138, -419, -345, -157]}, "seebeck_coefficient_with_scattering_by_density_of_states_microvolt_per_K": {"300 K": [-507, -309, -121, -43], "600 K": [-511, -396, -207, -84], "900 K": [-58, -329, -269, -117]}, "seebeck_coefficient_by_axis_microvolt_per_K": {"a": {"300 K": [-555, -359, -181, -70], "600 K": [-664, -477, -285, -117], "900 K": [-538, -510, -335, -150]}, "b": {"300 K": [-564, -369, -208, -92], "600 K": [-568, -518, -327, -137], "900 K": [14, -365, -361, -163]}, "c": {"300 K": [-564, -367, -180, -74], "600 K": [-592, -476, -284, -123], "900 K": [-18, -369, -338, -158]}}, "conductivity_over_relaxation_time_1e18_per_ohm_m_s": {"300 K": [0.026, 0.26, 2.9, 40], "600 K": [0.036, 0.33, 3.4, 38], "900 K": [0.26, 0.44, 3.5, 36]}, "conductivity_over_relaxation_time_by_axis_1e18_per_ohm_m_s": {"a": {"300 K": [0.035, 0.36, 3.9, 47], "600 K": [0.044, 0.42, 4.3, 44], "900 K": [0.2, 0.48, 4.2, 41]}, "b": {"300 K": [0.02, 0.2, 2.2, 46], "600 K": [0.035, 0.31, 3.3, 44], "900 K": [0.36, 0.5, 3.8, 42]}, "c": {"300 K": [0.021, 0.22, 2.5, 28], "600 K": [0.028, 0.25, 2.6, 27], "900 K": [0.22, 0.34, 2.6, 26]}}, "undoped_seebeck_coefficient_microvolt_per_K": {"300 K": 259, "600 K": -34, "900 K": -76}, "undoped_seebeck_coefficient_with_scattering_by_density_of_states_microvolt_per_K": {"300 K": 389, "600 K": 59, "900 K": -5}, "undoped_seebeck_coefficient_by_axis_microvolt_per_K": {"a": {"300 K": -1023, "600 K": -686, "900 K": -532}, "b": {"300 K": 799, "600 K": 237, "900 K": 77}, "c": {"300 K": 89, "600 K": 35, "900 K": 48}}, "undoped_conductivity_over_relaxation_time_1e18_per_ohm_m_s": {"300 K": 8.2e-06, "600 K": 0.015, "900 K": 0.26}, "undoped_conductivity_over_relaxation_time_by_axis_1e18_per_ohm_m_s": {"a": {"300 K": 5e-06, "600 K": 0.01, "900 K": 0.18}, "b": {"300 K": 1.4e-05, "600 K": 0.022, "900 K": 0.36}, "c": {"300 K": 5.7e-06, "600 K": 0.012, "900 K": 0.22}}, "undoped_carriers_of_each_sign_per_cm3": {"300 K": 130000000000000.0, "600 K": 2.3e+17, "900 K": 4.1e+18}, "fermi_level_above_the_conduction_band_bottom_eV": {"300 K": [-0.1, -0.04, 0.04, 0.2], "600 K": [-0.25, -0.13, 0.0, 0.18], "900 K": [-0.32, -0.25, -0.07, 0.16]}, "conductivity_mass_in_electron_masses": {"300 K": [1.1, 1.1, 0.98, 0.7], "600 K": [0.87, 0.87, 0.83, 0.74], "900 K": [0.81, 0.81, 0.8, 0.78]}, "seebeck_mass_in_electron_masses": {"300 K": [1.7, 1.7, 1.9, 2.7], "600 K": [2.3, 2.3, 2.3, 2.4], "900 K": [2.3, 2.3, 2.3, 2.2]}, "highest_power_factor_over_relaxation_time_1e10_W_per_m_K2_s": {"300 K": 26, "600 K": 62, "900 K": 89}, "doping_at_that_power_factor_per_cm3": {"300 K": 8e+20, "600 K": 8e+20, "900 K": 9e+20}, "seebeck_coefficient_at_that_power_factor_microvolt_per_K": {"300 K": -90, "600 K": -143, "900 K": -163}, "with_a_coefficient_of_at_least_100_microvolt_per_K": {"highest_power_factor_over_relaxation_time_1e10_W_per_m_K2_s": {"300 K": 25}, "doping_at_that_power_factor_per_cm3": {"300 K": 6e+20}, "seebeck_coefficient_at_that_power_factor_microvolt_per_K": {"300 K": -102}}, "gap_of_these_bands_eV": 0.65}, "ground_state": {"method": "r²SCAN", "program": "dft", "energy_above_hull_meV_per_atom": 17, "magnetic_order": "none"}, "notes_on_the_results": {"notes": ["The undoped crystal's own electrons and holes change the coefficient by 10 μV/K or more up to 10¹⁸ per cm³ at 600 K and up to 10¹⁹ at 900 K, and the second set's often at heavier doping and lower temperature too. Those values hang on the gap, and on giving electrons and holes the same relaxation time. r²SCAN usually makes a gap too narrow.", "The bands have a gap of 0.65 eV, against a gap of 0.65 eV without spin–orbit coupling.", "Within 0.3 eV of their bottom, the conduction bands have minima at Γ (one valley), at a point near k = (0, 0.36, 0) (2 valleys, 0.09 eV higher) and at a point near k = (0.29, 0.5, 0.5) (2 valleys, shared by 2 bands, 0.11 eV higher). Here k is in the reciprocal axes of the conventional cell. Valleys with a barrier of under 15 meV between them count as one. Where two bands cross, the interpolation can make the crossing look like a valley.", "The sums count the calculated bands' states within 1.2 eV of the band edges, with BoltzTraP2's limit on the Fermi function's argument (fd._FD_XMAX) set to 60. For the second set, our script finds the mean squared velocity at each energy in bins of 0.005 meV, on up to eight randomly shifted k-meshes.", "BoltzTraP2 interpolated the bands from 744 k-points that symmetry leaves distinct, and misses further points near the edges by about 1 meV. The crystal's lattice planes lie up to 8.2 Å apart, so each k-point near a band edge was put on a line of 16 across the zone, at right angles to those planes. As a check, the sums were repeated with lines of half as many, and with a Fourier series that is smoother from one line to the next, each time with other random shifts. That changes the given tables of Seebeck coefficients and conductivities by 5% or less, with a coefficient's size taken as at least 86 μV/K and at most 500.", "The undoped values hang on the gap, and the coefficient above all on the assumption that electrons and holes have the same relaxation time. At 600 K the two sets disagree even in its sign, so the bands alone don't settle it. At 300 K they hold only for a perfect crystal, since a real one's defects can outnumber so few carriers.", "The highest power factor is sought among the dopings of 10¹⁷ to 10²¹ per cm³ that give the coefficient the carriers' own sign, and leave the Fermi level within 0.5 eV of the gap. At 300 K its coefficient is under 100 μV/K in size, so the carriers' own conduction of heat would leave a poor thermoelectric.", "The remaining notes are on the crystal's structure and ground state.", "The crystal's relaxation began in space group Pmc2_1 with 12 atoms in the primitive cell, and ended within 0.03 Å of the higher symmetry of space group Pnma."]}, "run_times": {"this_property": ["r²SCAN+SOC single point with band energies, 6 runs (12 atoms, 90 k-points): from 39 s (bands at 45 k-points) to 3.6 min (bands at 154 k-points) on 16 vCPUs, summing to 12 min.", "BoltzTraP2, band interpolation and Boltzmann transport, 3 runs (12 atoms, 10 bands): from 11 s to 18 s (both of those: 744 irreducible k-points) on 4 vCPUs (AMD EPYC), summing to 42 s.", "BoltzTraP2, band interpolation and search for valleys (12 atoms, 10 bands, 289 irreducible k-points): 4 s on 4 vCPUs (AMD EPYC).", "Together these used 3.1 vCPU-hours."]}}